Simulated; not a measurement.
{"formula": "C12H16N2O4S", "space_group": "C2", "property": "electric field gradients and quadrupole couplings", "method": {"name": "r²SCAN+rVV10", "program": "dft", "known_error": "In our tests on 74 crystals, 83 quadrupole couplings of various elements lay typically 10% from the measured ones, and within 25% four times in five, though small ones can be far off."}, "notes": ["The gradients are for atoms at rest. Vzz is the tensor's principal value of largest size. A coupling is the size of eQVzz/h, for the isotope's tabulated quadrupole moment Q (Stone, IAEA, INDC(NDS)-0833, 2021). A site's number counts its element's sites in the structure's order.", "Our tests had no ²H, and no ¹⁴N in a molecule. Where water or a CH₃, NH₃ or NH₄ group turns, a measured coupling is an average, and can be far smaller.", "The remaining notes are on the crystal's structure and ground state.", "In a crystal of molecules, the gap in r²SCAN+rVV10 was typically 35 to 45% narrower than by G₀W₀ in our tests."], "values": {"sites": {"C1": {"Vzz_1e21_V_per_m2": 2.83, "asymmetry": 0.12}, "C2": {"Vzz_1e21_V_per_m2": 2.9, "asymmetry": 0.15}, "C3": {"Vzz_1e21_V_per_m2": 2.76, "asymmetry": 0.21}, "C4": {"Vzz_1e21_V_per_m2": 3.0, "asymmetry": 0.13}, "C5": {"Vzz_1e21_V_per_m2": 2.89, "asymmetry": 0.14}, "C6": {"Vzz_1e21_V_per_m2": 3.05, "asymmetry": 0.06}, "C7": {"Vzz_1e21_V_per_m2": 2.69, "asymmetry": 0.16}, "C8": {"Vzz_1e21_V_per_m2": 2.81, "asymmetry": 0.15}, "C9": {"Vzz_1e21_V_per_m2": 2.8, "asymmetry": 0.14}, "C10": {"Vzz_1e21_V_per_m2": -3.03, "asymmetry": 0.06}, "C11": {"Vzz_1e21_V_per_m2": 2.97, "asymmetry": 0.19}, "C12": {"Vzz_1e21_V_per_m2": -3.15, "asymmetry": 0.28}, "H1": {"Vzz_1e21_V_per_m2": 2.9, "asymmetry": 0.07, "isotope": "2H", "quadrupole_coupling_size_MHz": 0.2, "highest_NQR_line_MHz": 0.153}, "H2": {"Vzz_1e21_V_per_m2": 2.89, "asymmetry": 0.06, "isotope": "2H", "quadrupole_coupling_size_MHz": 0.2, "highest_NQR_line_MHz": 0.153}, "H3": {"Vzz_1e21_V_per_m2": 2.92, "asymmetry": 0.06, "isotope": "2H", "quadrupole_coupling_size_MHz": 0.202, "highest_NQR_line_MHz": 0.154}, "H4": {"Vzz_1e21_V_per_m2": 2.89, "asymmetry": 0.06, "isotope": "2H", "quadrupole_coupling_size_MHz": 0.2, "highest_NQR_line_MHz": 0.152}, "H5": {"Vzz_1e21_V_per_m2": 2.92, "asymmetry": 0.06, "isotope": "2H", "quadrupole_coupling_size_MHz": 0.201, "highest_NQR_line_MHz": 0.154}, "H6": {"Vzz_1e21_V_per_m2": 2.86, "asymmetry": 0.06, "isotope": "2H", "quadrupole_coupling_size_MHz": 0.198, "highest_NQR_line_MHz": 0.151}, "H7": {"Vzz_1e21_V_per_m2": 2.82, "asymmetry": 0.07, "isotope": "2H", "quadrupole_coupling_size_MHz": 0.195, "highest_NQR_line_MHz": 0.15}, "H8": {"Vzz_1e21_V_per_m2": 2.81, "asymmetry": 0.07, "isotope": "2H", "quadrupole_coupling_size_MHz": 0.194, "highest_NQR_line_MHz": 0.149}, "H9": {"Vzz_1e21_V_per_m2": 2.82, "asymmetry": 0.06, "isotope": "2H", "quadrupole_coupling_size_MHz": 0.195, "highest_NQR_line_MHz": 0.149}, "H10": {"Vzz_1e21_V_per_m2": 2.85, "asymmetry": 0.07, "isotope": "2H", "quadrupole_coupling_size_MHz": 0.197, "highest_NQR_line_MHz": 0.151}, "H11": {"Vzz_1e21_V_per_m2": 2.04, "asymmetry": 0.1, "isotope": "2H", "quadrupole_coupling_size_MHz": 0.141, "highest_NQR_line_MHz": 0.109}, "H12": {"Vzz_1e21_V_per_m2": 2.41, "asymmetry": 0.08, "isotope": "2H", "quadrupole_coupling_size_MHz": 0.167, "highest_NQR_line_MHz": 0.128}, "H13": {"Vzz_1e21_V_per_m2": 2.01, "asymmetry": 0.06, "isotope": "2H", "quadrupole_coupling_size_MHz": 0.139, "highest_NQR_line_MHz": 0.106}, "H14": {"Vzz_1e21_V_per_m2": 2.54, "asymmetry": 0.07, "isotope": "2H", "quadrupole_coupling_size_MHz": 0.176, "highest_NQR_line_MHz": 0.135}, "H15": {"Vzz_1e21_V_per_m2": 2.87, "asymmetry": 0.05, "isotope": "2H", "quadrupole_coupling_size_MHz": 0.198, "highest_NQR_line_MHz": 0.151}, "H16": {"Vzz_1e21_V_per_m2": 2.72, "asymmetry": 0.07, "isotope": "2H", "quadrupole_coupling_size_MHz": 0.188, "highest_NQR_line_MHz": 0.144}, "O1": {"Vzz_1e21_V_per_m2": 13.2, "asymmetry": 0.13, "isotope": "17O", "quadrupole_coupling_size_MHz": 8.2, "highest_NQR_line_MHz": 2.45}, "O2": {"Vzz_1e21_V_per_m2": 13.5, "asymmetry": 0.03, "isotope": "17O", "quadrupole_coupling_size_MHz": 8.39, "highest_NQR_line_MHz": 2.52}, "O3": {"Vzz_1e21_V_per_m2": 13.1, "asymmetry": 0.1, "isotope": "17O", "quadrupole_coupling_size_MHz": 8.1, "highest_NQR_line_MHz": 2.42}, "O4": {"Vzz_1e21_V_per_m2": 13.1, "asymmetry": 0.15, "isotope": "17O", "quadrupole_coupling_size_MHz": 8.12, "highest_NQR_line_MHz": 2.42}, "N1": {"Vzz_1e21_V_per_m2": 3.68, "asymmetry": 0.11, "Vzz_axis": "towards a neighbouring C", "isotope": "14N", "quadrupole_coupling_size_MHz": 1.82, "highest_NQR_line_MHz": 1.42}, "N2": {"Vzz_1e21_V_per_m2": 2.93, "asymmetry": 0.1, "Vzz_axis": "along a (towards a neighbouring C)", "isotope": "14N", "quadrupole_coupling_size_MHz": 1.45, "highest_NQR_line_MHz": 1.12}, "S": {"Vzz_1e21_V_per_m2": 0.38, "asymmetry": 0.26, "isotope": "33S", "quadrupole_coupling_size_MHz": 0.642, "highest_NQR_line_MHz": 0.325}}}, "structure": {"cell": {"a": 28.813, "b": 6.085, "c": 7.309, "beta": 94.5}, "sites": [["C", "4c", 0.0313, -0.0275, 0.3029], ["C", "4c", 0.0534, 0.1601, 0.2438], ["C", "4c", 0.0564, 0.5634, 0.838], ["C", "4c", 0.0577, 0.7984, 0.3785], ["C", "4c", 0.0758, 0.3751, 0.7671], ["C", "4c", 0.0849, 0.7368, 0.8997], ["C", "4c", 0.1017, 0.175, 0.2605], ["C", "4c", 0.1059, 0.8111, 0.3953], ["C", "4c", 0.1237, 0.3587, 0.7598], ["C", "4c", 0.1275, 0, 0.3366], ["C", "4c", 0.1329, 0.7234, 0.8906], ["C", "4c", 0.1516, 0.5337, 0.8217], ["H", "4c", -0.0063, 0.9604, 0.2903], ["H", "4c", 0.019, 0.5766, 0.8443], ["H", "4c", 0.0331, 0.2951, 0.1825], ["H", "4c", 0.0408, 0.6516, 0.4248], ["H", "4c", 0.0537, 0.2405, 0.7163], ["H", "4c", 0.0701, 0.8834, 0.9559], ["H", "4c", 0.1193, 0.32, 0.2137], ["H", "4c", 0.127, 0.6762, 0.4523], ["H", "4c", 0.1396, 0.2121, 0.7082], ["H", "4c", 0.1556, 0.8577, 0.9354], ["H", "4c", 0.1911, 0.012, 0.4933], ["H", "4c", 0.1904, 0.148, 0.2893], ["H", "4c", 0.1928, 0.8758, 0.2911], ["H", "4c", 0.2101, 0.4825, 0.68], ["H", "4c", 0.219, 0.6558, 0.8551], ["H", "4c", 0.215, 0.3921, 0.8999], ["O", "4c", 0.2118, 0.0062, 0.7071], ["O", "4c", 0.2159, 0.496, 0.4468], ["O", "4c", 0.221, 0.3137, 0.1548], ["O", "4c", 0.2207, 0.7102, 0.1694], ["N", "4c", 0.1776, 0.0112, 0.3547], ["N", "4c", 0.2016, 0.5146, 0.8128], ["S", "4c", 0.2365, 0.5079, 0.2689]], "relaxed_in": "r²SCAN+rVV10", "starting_structure": "a measured one from the Crystallography Open Database"}, "ground_state": {"method": "r²SCAN+rVV10", "program": "dft", "energy_above_hull_meV_per_atom": 148, "magnetic_order": "none"}, "notes_on_the_results": {"notes": ["By Löwdin's projections, N1's p orbital along the axis of Vzz holds 1.24 electrons, and the two across it 1.44 each on average; N2's p orbital along the axis of Vzz holds 1.25 electrons, and the two across it 1.42 each on average. These counts move charge from anions to cations, so they compare only between sites with like neighbours, and to about 0.03 electron. In our tests an imbalance of under 0.2 electron followed the gradient poorly.", "The remaining notes are on the crystal's structure and ground state.", "Its volume ends 6% smaller than in the measured structure from which it began. The calculation leaves out thermal and zero-point expansion."]}, "run_times": {"this_property": ["r²SCAN+rVV10 single point with electric field gradients (70 atoms, 64 k-points): 34 s on 16 vCPUs (Intel Xeon).", "r²SCAN+rVV10 single point (70 atoms, 64 k-points): 39 s on 16 vCPUs (AMD EPYC).", "Together these used 19 vCPU-minutes."]}}